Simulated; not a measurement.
{"property": "capture of carriers at a defect's level", "host": "wurtzite AlN", "formula": "AlN", "space_group": "P6_3mc", "defect": "Al on a site of N", "symbol": "Al_N", "level": "(+3/+2)", "series": ["Capture at the levels of Al_N in wurtzite AlN", "Capture at the (+3/+2) level of Al_N in wurtzite AlN, alone and with a neighbouring defect", "Capture at the (+3/+2) level of defects on a site of N in wurtzite AlN", "Capture at the (+3/+2) level of Al on an anion's site, in several hosts"], "method": "Every value is calculated by DFT, and not measured, in our plane-wave PAW DFT code. Each is under its method's name: the screened hybrid HSE06; DD-r²SCAN, which is r²SCAN with a share of 1/ε∞ = 0.236 of unscreened exact exchange; the middle-range hybrid HISS; or plain r²SCAN, whose gap is too narrow. The cell has 160 sites, on r²SCAN's lattice, with one mean-value k-point and smooth cutoffs centred on 480 eV (HSE06 and HISS) and 510 eV (DD-r²SCAN and r²SCAN). Each charge's start came from a search of many sites, shapes and spins in r²SCAN and HSE06. HSE06 relaxed those starts. To find two states that a downhill path joins, one charge's structure is then given the other charge and relaxed. Each method relaxed both states at those spins, and followed each along the line through the minima, with closed shells kept unpolarised. Lower electronic states were searched for at both minima's structures, and not at the other points. The points take a looser SCF tolerance than the default, which moved a test's energy by under 0.2 meV. Where the carrier leaves its orbital on the defect, the difference of the two curves is extended as a straight line. Levels have Kumagai and Oba's correction (Phys. Rev. B 89, 195205), and count from that method's own band edges. The ions beyond the cell are added, as a second vibration that a point charge displaces, to the relaxation energies, Huang–Rhys factors, light, barriers and cross-sections. Cross-sections follow Alkauskas, Yan and Van de Walle (Phys. Rev. B 90, 075202), on each method's anharmonic curves. All take HSE06's electron–phonon coupling with the bands within 26 meV of the edge, uncorrected for the cell's charge, and a point charge's Sommerfeld factor at HSE06's harmonic mean mass. That analysis is by our own code. There is no spin–orbit coupling, dispersion term, vibrational entropy or narrowing of the gap by vibrations.", "lab_check": {"result": "This kind missed most of the marks that were set before it was compared with measurements. Only its levels passed. The figures are HSE06's, mostly for Si, Ge and GaN, and no gate oxide or silicon nitride was checked.", "levels": "Passed in HSE06 and DD-r²SCAN, and missed in the other two. 55 of 57 were found, and missed by 0.13 eV on average (10% of the gap), and by up to 0.67. DD-r²SCAN's missed by 0.13, HISS's by 0.18 and r²SCAN's by 0.28. Differences within a host missed by 0.14 eV, which is 90% of their mean size, though those over 0.2 eV had the right sign in 93% of pairs. The only three in oxides (Ga₂O₃ and ZnO) were all about 0.4 eV too shallow (34 to 71% of their depth). HSE06's gaps of GaN and AlN are 8% too narrow, and the other hybrids' 5 to 16% too wide. Oxides' gaps may be further off.", "relaxation_energies": "Missed. 20 were too large by 0.17 eV on average (53% of the measured mean), as an offset and not a factor, and the other hybrids' were larger still. In GaN about 0.07 eV of that comes from how the measured ones are defined. Changes within a host were good to 28%, and those over 0.1 eV had the right sign in 96% of pairs. Ten phonon energies were 37% too low, largely as they leave out the ions beyond the cell.", "light": "Missed. All 16 energies were too low, by 0.45 eV on average (17%; DD-r²SCAN's missed by 12% and HISS's by 11%) and by up to 1.3 in ZnO, though changes over 0.2 eV within a host all had the right sign. Ten widths in GaN were within 11% on average, but their order was unreliable.", "cross_sections": "Missed badly. 30 of 44 got a value. The 16 that release under three times their relaxation energy were off by a median factor of 10, and by up to 10⁵. The other 14 were off by a median factor of about 6,000, and by up to 10¹⁰ or more, nearly all too low, as were all 7 at attractive centres.", "barriers": "Missed. The cross-sections' own had a value for only 11, which missed by 0.02 eV on average, or as much as their size. Of the 16 classical barriers on the curves, 8 were under 0.1 eV, and the rest were 0.12 to 2.3 eV. So a high barrier or a small cross-section here doesn't show that the real capture is slow."}, "known_error": "A random sample, of 69 levels of 25 defects, was repeated in HSE06 in a cell about twice as large, at one k-point. In gaps over 2 eV the levels moved by 0.3% of the gap on average, the relaxation energies by 1.5% of their mean and the barriers by 5% of theirs. In narrower gaps those were 1.3%, 7% and 27%, the last mostly in a few cases. Cross-sections typically moved under twofold, but at worst by over 10⁵ (in Ge). By the later, fuller set of those repeats, about one in nine distances between the minima, and one in seven Huang–Rhys factors, moved by 10% or more. Searching 26 crossings in all coordinates changed their barriers by about 20% of their mean, and lowered 5 by over 0.1 eV. In a small cell, VASP's HSE06 repeated 172 sums of the two relaxation energies to 0.3% of their mean in the wider gaps, and to 0.5% in the narrower. In one more it ended in another electronic state, and was 55% higher. A barrier that rests on an extended curve is rough. Searching 47 defects again, with three times the random moves, found a state that was over 0.1 eV lower at 5 of their 154 stable charges (3%), all in oxides.", "definitions": "Q is the mass-weighted distance along the straight line from the higher charge's minimum (x = 0) to the lower's (x = 1). A charge's relaxation energy is its energy at the other's structure above its own minimum. Its phonon energy is from the cell's curvature along Q about that minimum, and its Huang–Rhys factor counts the phonons in its relaxation. A barrier on the curves is the least classical energy at which the two states meet, with the carrier at its band's edge. Tunnelling or a crossing off the line can make a real activation energy far lower, and a repulsive centre's field adds to it. Marcus's is (released − λ)²/4λ, for the mean relaxation energy λ, where the two are within twofold. A capture is inverted if it releases more than the final charge's relaxation energy. Light's energies are vertical ones, between the level and that band's edge. They're given where they lie in the gap and both charges keep the carrier on the defect, and don't show that it glows. A width is at half height, for a Gaussian. It takes one vibration along the line for all those in the cell, and so is narrower than they would give wherever soft and stiff ones both take part. A cross-section is for direct capture by many phonons alone, into one final structure, and is the coefficient over √(3kT/m), with the density-of-states mass. It leaves out capture through excited or hydrogen-like states, other vibrations, Auger capture and light, so a real one can be far larger. The carrier is taken to be in its band, though many oxides trap holes by themselves. A host's atom between the sites, with an empty site beside it, has sometimes just swung aside by about 1 Å, with its bonds whole. A small v is a vacancy.", "notes_with_values_in_HSE06_unless_they_name_another_method": ["Some of these results are doubtful; see the notes after them."], "band_gap_eV": {"HSE06": 5.59, "DD-r²SCAN": 6.65, "HISS": 6.62, "r²SCAN": 4.91}, "level_above_valence_band_eV": {"HSE06": 2.49, "DD-r²SCAN": 3.11, "HISS": 3.02, "r²SCAN": 1.98}, "distance_between_the_minima_u½Å": {"HSE06": 1.74, "DD-r²SCAN": 1.76, "HISS": 1.75, "r²SCAN": 1.75}, "longest_move_of_an_atom_Å": {"HSE06": 0.16, "DD-r²SCAN": 0.17, "HISS": 0.17, "r²SCAN": 0.17}, "part_of_each_relaxation_energy_from_ions_beyond_the_cell_eV": 0.2, "states": [{"charge": 3, "net_spin_μB": 1, "structure_in_HSE06": "One Al lies between the sites, with 2 N at 2.00 to 2.09 Å and 4 Al at 2.31 to 2.61 Å. A 4-fold site of N is empty, 1.15 Å from the Al. Of the host's other atoms, these have drawn together: Al–Al from 3.07 to 2.53 Å, Al–Al from 3.07 to 2.50 Å and Al–N from 3.08 to 1.96 Å.", "relaxation_energy_eV": {"HSE06": 0.83, "DD-r²SCAN": 0.87, "HISS": 0.9, "r²SCAN": 0.82}, "phonon_energy_meV": {"HSE06": 42, "DD-r²SCAN": 42, "HISS": 44, "r²SCAN": 41}, "Huang_Rhys_factor": {"HSE06": 17.0, "DD-r²SCAN": 18.0, "HISS": 18.0, "r²SCAN": 17.0}}, {"charge": 2, "net_spin_μB": 0, "structure_in_HSE06": "One Al lies between the sites, with 2 N at 2.07 to 2.18 Å and 4 Al at 2.26 to 2.68 Å. A 4-fold site of N is empty, 1.01 Å from the Al. Of the host's other atoms, these have drawn together: Al–Al from 3.07 to 2.54 Å, Al–Al from 3.07 to 2.53 Å and Al–N from 3.08 to 2.00 Å.", "relaxation_energy_eV": {"HSE06": 0.85, "DD-r²SCAN": 0.89, "HISS": 0.91, "r²SCAN": 0.84}, "phonon_energy_meV": {"HSE06": 43, "DD-r²SCAN": 44, "HISS": 45, "r²SCAN": 43}, "Huang_Rhys_factor": {"HSE06": 17.0, "DD-r²SCAN": 17.0, "HISS": 18.0, "r²SCAN": 17.0}}], "electron_capture": {"reaction": "Al_N(+3) + e⁻ → Al_N(+2)", "centre": "attractive", "energy_released_eV": {"HSE06": 3.1, "DD-r²SCAN": 3.54, "HISS": 3.59, "r²SCAN": 2.92}, "barrier_rests_on_an_extended_curve_in": "DD-r²SCAN and HISS", "barrier_on_the_curves_eV": {"DD-r²SCAN": "over 2.5", "HISS": "over 2.5"}, "Marcus's_barrier_eV": {"HSE06": 1.53, "DD-r²SCAN": 2.0, "HISS": 1.99, "r²SCAN": 1.33}, "emitted_light_eV": {"HSE06": 2.26, "DD-r²SCAN": 2.65, "HISS": 2.68, "r²SCAN": 2.09}, "its_width_at_0_K_eV": {"HSE06": 0.52, "DD-r²SCAN": 0.53, "HISS": 0.54, "r²SCAN": 0.52}, "absorbed_light_that_frees_the_carrier_eV": {"HSE06": 3.93, "DD-r²SCAN": 4.41, "HISS": 4.49, "r²SCAN": 3.74}, "doubts_on_the_cross_section": "In HSE06 the capture releases over three times its relaxation energy, where one vibration gives far too little, and other routes usually take over. An attractive centre often captures much faster through its hydrogen-like states.", "direct_multiphonon_cross_section_at_300_K_cm²": {"HSE06": 2.2e-24, "DD-r²SCAN": "under 1e-24", "HISS": "under 1e-24", "r²SCAN": 4e-23}, "in_HSE06": {"coupling_eV_per_u½Å": 0.037, "coupling_taken_at": "Al_N(+2)", "Sommerfeld_factor_at_300_K": 33.0, "coefficient_at_300_K_cm³_per_s": 4.6e-17, "cross_section_cm²": {"150 K": "under 1e-24", "450 K": 1.5e-23}, "its_activation_energy_near_300_K_eV": 0.09}}, "hole_capture": {"reaction": "Al_N(+2) + h⁺ → Al_N(+3)", "centre": "repulsive", "energy_released_eV": {"HSE06": 2.49, "DD-r²SCAN": 3.11, "HISS": 3.02, "r²SCAN": 1.98}, "Marcus's_barrier_eV": {"HSE06": 0.82, "DD-r²SCAN": 1.4, "HISS": 1.24, "r²SCAN": 0.41}, "emitted_light_eV": {"HSE06": 1.66, "DD-r²SCAN": 2.23, "HISS": 2.13, "r²SCAN": 1.17}, "its_width_at_0_K_eV": {"HSE06": 0.52, "DD-r²SCAN": 0.53, "HISS": 0.54, "r²SCAN": 0.51}, "absorbed_light_that_frees_the_carrier_eV": {"HSE06": 3.34, "DD-r²SCAN": 4.0, "HISS": 3.94, "r²SCAN": 2.82}, "doubts_on_the_cross_section": "A point charge overstates the repulsion of so heavy or weakly screened a carrier.", "direct_multiphonon_cross_section_at_300_K_cm²": {"HSE06": "under 1e-24", "DD-r²SCAN": "under 1e-24", "HISS": "under 1e-24", "r²SCAN": 1.9e-24}, "in_HSE06": {"coupling_eV_per_u½Å": 0.014, "coupling_taken_at": "Al_N(+3)", "Sommerfeld_factor_at_300_K": 4.3e-06}}, "agreement_between_methods": {"the_level_lies": {"in the gap's lower half": "HSE06, DD-r²SCAN, HISS and r²SCAN"}, "the_lower_barrier_on_the_curves_is": {"the hole's": "HSE06, DD-r²SCAN, HISS and r²SCAN"}, "the_electron's_capture_is": {"inverted": "HSE06, DD-r²SCAN, HISS and r²SCAN"}, "the_hole's_capture_is": {"inverted": "HSE06, DD-r²SCAN, HISS and r²SCAN"}, "range_of_λ_among_the_hybrids_as_percent_of_its_mean": 8}, "atoms_in_HSE06": {"orbital_that_takes_the_carrier": "By Löwdin's projections at x = 0.5 and one k-point, which can make like atoms differ, it has 38% on Al1 (mostly p), 13% on Al4 (mostly p), 9% on Al3 (mostly p) and 5% on N5 (mostly p), and 3% on the half of the atoms that is furthest from the defect.", "bonds_and_near_distances_that_change_most_Å_from_+3_to_+2": ["N2–Al1 2.086 → 2.178", "Al5–Al1 2.607 → 2.683", "Al3–Al1 2.538 → 2.470", "N1–Al1 2.003 → 2.071", "Al4–Al1 2.313 → 2.257", "N2–Al4 1.940 → 1.991"], "columns": "atom | place at x = 0, in Å from the defect's middle | move to x = 1, in Å | moments at x = 0 and 1, in μB", "nearest_atoms": ["Al1 | -0.47 -0.03 -0.34 | 0.13 0.07 0.06 | 0.28 0.00", "N1 | -1.00 0.85 -2.06 | 0.01 0.02 -0.01 | 0.01 0.00", "N2 | -2.45 0.06 0.30 | 0.03 0.02 0.03 | 0.02 0.00", "Al3 | 0.51 -1.98 0.97 | -0.03 0.00 -0.08 | 0.10 0.00", "Al4 | -1.38 1.35 1.28 | 0.12 0.04 -0.01 | 0.15 0.00", "Al5 | -2.71 0.01 -1.66 | 0.05 0.00 0.05 | 0.01 0.00", "N3 | -1.09 -2.69 0.30 | -0.03 -0.08 0.01 | 0.06 0.00", "N4 | 0.47 -1.84 -2.28 | 0.02 -0.09 -0.08 | 0.05 0.00", "N5 | -1.15 2.89 0.34 | -0.02 0.07 0.00 | 0.06 0.00"]}, "curves_in_HSE06": {"columns": "x | Q in u½Å | the cell's energy in eV above its own minimum, of Al_N(+3) | of Al_N(+2). Brackets mark a point that the curve leaves out, as one charge's electrons are changing their state there or before it, and a dash one that wasn't obtained.", "points": ["-2.16 | -3.75 | 2.521 | (4.926)", "-1.53 | -2.66 | 1.373 | 3.514", "-0.99 | -1.71 | 0.592 | 2.338", "-0.47 | -0.82 | 0.138 | 1.353", "0.00 | 0.00 | 0.000 | 0.646", "0.25 | 0.43 | 0.039 | 0.369", "0.50 | 0.87 | 0.158 | 0.166", "0.75 | 1.30 | 0.355 | 0.042", "1.46 | 2.53 | 1.347 | 0.145", "1.93 | 3.36 | 2.363 | 0.606", "2.41 | 4.18 | 3.674 | 1.407", "2.90 | 5.03 | 5.339 | 2.609"]}, "host_crystal": {"primitive_cell_Å": ["3.1071 0.0000 0.0000", "-1.5536 2.6908 0.0000", "0.0000 0.0000 4.9789"], "supercell_matrix": [[-4, 0, 0], [1, -2, 2], [2, 5, 0]], "nearest_image_Å": 12.4, "means_over_directions_in_r²SCAN": {"optical_permittivity": 4.24, "static_permittivity": 8.23, "mean_longitudinal_optical_phonon_meV": 113}, "masses_of_one_band_and_valley_in_HSE06": {"electron": {"density_of_states": 0.3, "harmonic_mean": 0.3}, "hole": {"density_of_states": 1.6, "harmonic_mean": 0.64}}}, "notes_on_the_results": {"notes_with_values_in_HSE06_unless_they_name_another_method": ["Al_N(+3) is never the lowest charge (a negative U), by at least 0.04 eV: +4 and +2 are equal at 2.48 eV from the valence band's edge.", "This Al_N(+2) lies 0.05 eV above the lowest that was found at that charge, which has a net spin of 2 μB against this one's 0. The level between the two charges' lowest states is at 2.44 eV from the valence band's edge.", "At the other charge's structure Al_N(+2) has a lower electronic state than the one whose values are given: by 0.05 eV in DD-r²SCAN (net spin 0 μB)."]}, "run_times": ["HSE06 relaxation and search for lower electronic states in our DFT code, 3 runs (160 atoms): 17 to 19 s each on one H100.", "HSE06 in our DFT code: both charges' relaxations, the points of both curves, and the searches for lower electronic states (160 atoms): 121 s on one H100.", "HSE06 relaxation of the perfect supercell, and band edges in the primitive cell, in our DFT code (160 atoms): 16 s on one H200.", "HSE06 electron–phonon couplings with the band edges in our DFT code (160 atoms): 80 s on one H100.", "DD-r²SCAN in our DFT code: both charges' relaxations, the points of both curves, and the searches for lower electronic states (160 atoms): 251 s on one H100.", "DD-r²SCAN relaxation of the perfect supercell, and band edges in the primitive cell, in our DFT code (160 atoms): 17 s on one H200.", "HISS in our DFT code: both charges' relaxations, the points of both curves, and the searches for lower electronic states (160 atoms): 179 s on one H100.", "HISS relaxation of the perfect supercell, and band edges in the primitive cell, in our DFT code (160 atoms): 34 s on one H200.", "r²SCAN in our DFT code: both charges' relaxations, the points of both curves, and the searches for lower electronic states (160 atoms): 731 s on 32 vCPUs (Intel Xeon).", "r²SCAN relaxation of the perfect supercell, and band edges in the primitive cell, in our DFT code (160 atoms): 12 s on one H200."]}